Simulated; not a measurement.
{"material": "amorphous SiO₂/largely crystalline HfO₂ with an oxide layer of 75% P and 25% Pa", "family": "dipole layers between amorphous silica and largely crystalline hafnia", "design": {"dopant": "P", "codopant": "Pa", "share": 25}, "added_cations_1e14_per_cm2": {"P": 5.44, "Pa": 1.81}, "method": "Learned potentials made this structure. NEP89 quenched the two films, and PET-MAD relaxed them, and then, with every mass set to 25 u, melted the middle of the stack at 5000 K, held it at 3200 K for 4.5 ps, cooled it to 1400 K in 9 ps and then to 100 K, and relaxed it. r²SCAN at 500 eV (PAW, Γ point, dipole correction) then relaxed it for up to 12 steps, towards 0.12 eV/Å. Atoms tagged 0 stayed where the potentials put them, and those tagged 2 moved as one body. The undoped stacks' and crystalline oxides' values were calculated beforehand in the DFT code, with the same PAW files. A threshold shift is the vacuum step of a blank, which is the same stack with a layer of HfO₂, less this stack's. In trials with P alone, no chain of bonds joined the silica to the hafnia in 3 of 16 cells. The shift of such a cell is that of two separate faces with the oxide between them, and not of a bonded gate stack.", "check_against_measurements": "This method missed its check: for six elements, differences between mean shifts were 0.32 V off, where 0.25 was allowed and predicting no change gives 0.44. That supports a large change's direction, and not its size. The other quantities are unchecked. No measured shift was compared for P. No measured shift was compared for Pa.", "limits": "There is no silicon channel, gate metal or fixed charge, and the layer was put at the interface by hand. The potentials have no explicit long-range electrostatics. PET-MAD's energies favour large dipoles more than r²SCAN's do, so it probably exaggerates differences between layers. The slab's free faces can set its gap. The melt's height is fixed by an assumed volume for each oxide, which the added thickness mostly repeats.", "note": "This is one small glass. Its step scatters from glass to glass by 0.6 to 1.2 V, depending on the layer, so only the mean of many is a prediction. A state's shares are as the DFT code divides it among the atoms, and another division would give other shares.", "zero_of_the_shifts": "The blank only adds HfO₂ to HfO₂, which should shift nothing, yet its vacuum step lies 0.26 ± 0.05 V from that of the stack with no layer, for an unknown cause. So the zero of these shifts is unsure by about that much, and those from the blank were mostly more negative than the measured ones.", "threshold_shift_of_all_cells_V": {"mean": -0.594, "standard_error": 0.094, "cells": 126, "mean_from_the_stack_with_no_layer": -0.326}, "r2SCAN": {"vacuum_step_hafnia_less_silica_eV": -0.422, "slab_gap_eV": 2.851, "highest_filled_state_shares": {"Si": 0.0, "O": 0.95, "Hf": 0.05, "P": 0.0, "Pa": 0.0}, "lowest_empty_state_shares": {"Si": 0.0, "O": 0.1, "Hf": 0.01, "P": 0.0, "Pa": 0.88}, "threshold_shift_V": -1.106, "largest_force_left_eV_per_angstrom": 0.067, "dopants": {"P": {"effective_coordination_number": 3.96, "oxygen_bond_angstrom": 1.539, "share_of_its_oxygens_on_Si": 0.04, "share_of_its_oxygens_on_Hf": 0.83}, "Pa": {"effective_coordination_number": 3.76, "oxygen_bond_angstrom": 2.07, "share_of_its_oxygens_on_Si": 0.12, "share_of_its_oxygens_on_Hf": 0.5}}, "Si_O_Si_bridges": 45, "oxygens_on_one_Si": 6, "O_O_bonds": 0}, "structure_from_the_learned_potentials": {"cell_angstrom": [10.5, 10.5, 30.0], "elements": "Si O O O O O O O O O Si O Si O O Si Si Si O O O O Si O O O O O Si O O Si O O O Si Si O O O O O O O O Si O Si O O Si Si Si O Si Si Si Si O O Si O O Si O O O Si O O Si O O O Hf Hf Hf O O Hf Hf O O O O Hf O O O Hf O O Hf O O O Hf O O Hf Hf Hf O Hf O O O O Hf O Hf O O O Hf Hf O O O O Hf O Hf O Hf O O O O Hf O O O O O O O Hf O O O O Hf Hf O O P O O P Pa O O O P Pa O O O P O O O O O P O O P O O O", "tags": "1011111110001011000010010010010011111100010010001011111110001100110001112112111111112222111212121212212112212222211121222121221212221121112112221111111111111111111111111111", "positions_angstrom": [[8.74, 4.121, 12.68], [1.604, 3.578, 8.442], [8.926, 1.705, 9.401], [2.693, 2.957, 10.63], [8.163, 5.325, 11.763], [8.279, 9.684, 9.641], [7.357, 0.117, 11.94], [2.946, 4.945, 12.626], [5.806, 9.354, 10.249], [5.848, 6.997, 8.805], [1.526, 3.075, 6.909], [8.261, 9.441, 5.178], [9.61, 2.098, 10.786], [1.726, 1.472, 6.844], [10.096, 7.145, 11.634], [0.817, 7.736, 12.55], [8.939, 3.014, 5.824], [4.393, 4.19, 6.851], [9.164, 0.213, 7.301], [5.529, 4.785, 5.793], [4.659, 1.229, 10.378], [5.599, 0.946, 6.006], [9.341, 0.075, 5.683], [0.8, 9.337, 12.713], [7.541, 5.536, 7.362], [2.897, 3.779, 6.245], [4.358, 2.67, 12.575], [0.413, 10.182, 5.421], [8.28, 0.438, 8.621], [9.97, 6.775, 19.046], [4.138, 5.215, 8.084], [7.196, 8.347, 5.81], [1.684, 5.353, 10.36], [7.606, 7.973, 11.601], [0.966, 9.322, 10.148], [1.133, 10.317, 11.479], [2.156, 8.921, 9.068], [5.404, 5.092, 13.425], [1.435, 9.415, 7.661], [3.192, 10.084, 5.773], [8.231, 4.339, 5.121], [10.413, 0.873, 11.405], [5.116, 2.912, 7.547], [6.744, 0.899, 8.336], [8.433, 6.693, 9.524], [7.1, 5.345, 5.803], [7.702, 2.66, 6.848], [7.386, 6.855, 8.306], [3.261, 9.66, 9.981], [7.171, 6.848, 5.122], [1.496, 3.804, 10.002], [4.292, 6.53, 9.007], [3.544, 1.842, 11.404], [8.542, 2.671, 11.91], [4.679, 10.29, 9.614], [8.612, 6.776, 11.139], [7.276, 9.402, 10.903], [1.708, 10.411, 6.405], [7.702, 8.119, 7.339], [9.097, 1.572, 5.032], [4.119, 4.11, 13.366], [4.222, 2.768, 17.676], [4.488, 10.1, 8.002], [6.295, 1.896, 7.145], [2.997, 7.529, 8.692], [2.462, 0.71, 11.865], [5.653, 8.899, 5.828], [4.717, 10.113, 6.393], [10.487, 3.394, 6.335], [4.186, 6.13, 10.576], [2.793, 5.949, 11.379], [7.323, 2.286, 15.906], [4.563, 5.904, 24.968], [8.515, 2.226, 20.824], [6.404, 6.36, 14.569], [6.002, 9.407, 23.441], [10.233, 5.688, 14.82], [3.611, 5.512, 17.362], [1.711, 1.968, 16.582], [9.472, 7.209, 20.985], [4.567, 9.832, 17.534], [6.086, 2.541, 21.425], [6.127, 9.507, 21.354], [3.349, 6.149, 20.545], [2.122, 5.906, 24.916], [0.752, 2.406, 23.436], [9.814, 9.406, 24.967], [4.887, 0.657, 23.15], [6.088, 5.771, 21.285], [2.269, 4.378, 20.776], [8.724, 0.227, 14.433], [10.136, 7.656, 23.153], [7.418, 4.043, 20.735], [4.888, 7.655, 23.154], [0.791, 10.072, 16.706], [10.138, 4.157, 23.152], [2.011, 7.822, 20.645], [2.122, 2.406, 24.909], [6.229, 9.163, 18.61], [8.668, 4.154, 24.545], [6.005, 2.406, 23.446], [10.203, 2.501, 19.786], [9.814, 5.905, 24.967], [0.065, 8.364, 17.601], [0.395, 8.864, 21.221], [4.887, 4.155, 23.153], [2.163, 0.654, 22.954], [1.138, 4.13, 19.014], [0.753, 5.907, 23.441], [2.122, 9.41, 24.914], [3.415, 4.153, 24.542], [7.372, 2.408, 24.923], [7.415, 4.151, 22.96], [2.846, 0.25, 17.976], [2.774, 3.769, 16.586], [10.207, 5.118, 17.916], [7.415, 0.661, 22.96], [5.784, 8.329, 14.164], [7.414, 7.656, 22.96], [4.562, 9.405, 24.965], [3.416, 0.654, 24.539], [0.942, 2.771, 21.253], [6.002, 5.904, 23.443], [10.177, 6.784, 16.564], [3.416, 7.654, 24.543], [7.372, 9.409, 24.914], [8.125, 0.078, 19.436], [2.165, 4.157, 22.955], [8.69, 5.502, 21.17], [8.667, 7.655, 24.543], [9.816, 2.404, 24.965], [10.136, 0.655, 23.149], [6.598, 4.738, 15.918], [3.592, 3.75, 14.853], [4.563, 2.403, 24.968], [1.583, 8.184, 18.765], [7.773, 3.659, 13.984], [6.852, 0.81, 20.871], [7.372, 5.907, 24.916], [3.854, 9.371, 15.617], [1.027, 4.712, 16.281], [2.165, 7.655, 22.959], [0.752, 9.406, 23.44], [8.668, 0.655, 24.544], [10.181, 4.38, 13.287], [5.301, 1.194, 19.278], [4.868, 2.702, 19.068], [5.368, 6.905, 16.209], [6.061, 10.062, 16.079], [4.687, 6.576, 17.522], [5.25, 7.491, 20.5], [5.692, 6.258, 18.625], [0.874, 6.054, 21.285], [2.238, 7.378, 11.845], [5.189, 9.558, 14.864], [7.267, 1.127, 13.802], [8.99, 3.931, 18.981], [3.732, 8.829, 20.578], [7.911, 8.126, 19.986], [1.484, 0.727, 17.436], [6.116, 3.589, 19.139], [3.769, 3.196, 20.067], [0.043, 3.379, 10.537], [8.353, 6.333, 14.413], [0.801, 7.073, 14.0], [7.675, 3.726, 15.623], [4.052, 7.931, 17.99], [5.188, 0.208, 13.849], [7.74, 9.201, 18.891], [8.608, 8.92, 17.688], [0.551, 1.102, 18.623], [9.035, 4.214, 16.163]]}, "structure_after_r2SCAN": {"cell_angstrom": [10.5, 10.5, 30.0], "elements": "Si O O O O O O O O O Si O Si O O Si Si Si O O O O Si O O O O O Si O O Si O O O Si Si O O O O O O O O Si O Si O O Si Si Si O Si Si Si Si O O Si O O Si O O O Si O O Si O O O Hf Hf Hf O O Hf Hf O O O O Hf O O O Hf O O Hf O O O Hf O O Hf Hf Hf O Hf O O O O Hf O Hf O O O Hf Hf O O O O Hf O Hf O Hf O O O O Hf O O O O O O O Hf O O O O Hf Hf O O P O O P Pa O O O P Pa O O O P O O O O O P O O P O O O", "tags": "1011111110001011000010010010010011111100010010001011111110001100110001112112111111112222111212121212212112212222211121222121221212221121112112221111111111111111111111111111", "positions_angstrom": [[8.627, 4.076, 12.748], [1.604, 3.578, 8.442], [8.901, 1.699, 9.423], [2.514, 2.85, 10.674], [8.072, 5.263, 11.793], [8.267, 9.668, 9.627], [7.487, -0.01, 12.025], [2.842, 4.892, 12.606], [5.799, 9.419, 10.292], [5.848, 6.997, 8.805], [1.526, 3.075, 6.909], [8.261, 9.441, 5.178], [9.595, 2.113, 10.798], [1.726, 1.472, 6.844], [10.026, 7.055, 11.651], [0.702, 7.667, 12.613], [8.939, 3.014, 5.824], [4.393, 4.19, 6.851], [9.164, 0.213, 7.301], [5.529, 4.785, 5.793], [4.56, 1.243, 10.36], [5.599, 0.946, 6.006], [9.341, 0.075, 5.683], [0.653, 9.279, 12.704], [7.541, 5.536, 7.362], [2.897, 3.779, 6.245], [4.221, 2.623, 12.602], [0.413, 10.182, 5.421], [8.28, 0.438, 8.621], [9.617, 6.486, 19.244], [4.138, 5.215, 8.084], [7.196, 8.347, 5.81], [1.677, 5.347, 10.328], [7.536, 7.904, 11.554], [0.956, 9.278, 10.152], [1.088, 10.256, 11.498], [2.141, 8.893, 9.065], [5.227, 5.032, 13.516], [1.435, 9.415, 7.661], [3.192, 10.084, 5.773], [8.231, 4.339, 5.121], [10.454, 0.905, 11.372], [5.116, 2.912, 7.547], [6.744, 0.899, 8.336], [8.423, 6.631, 9.523], [7.1, 5.345, 5.803], [7.702, 2.66, 6.848], [7.386, 6.855, 8.306], [3.261, 9.607, 9.976], [7.171, 6.848, 5.122], [1.43, 3.801, 10.001], [4.283, 6.527, 9.016], [3.442, 1.788, 11.429], [8.53, 2.619, 11.96], [4.649, 10.296, 9.619], [8.546, 6.699, 11.146], [7.285, 9.368, 10.902], [1.708, 10.411, 6.405], [7.702, 8.119, 7.339], [9.097, 1.572, 5.032], [3.95, 4.036, 13.416], [3.885, 2.611, 17.786], [4.488, 10.1, 8.002], [6.295, 1.896, 7.145], [2.982, 7.51, 8.669], [2.45, 0.584, 11.91], [5.653, 8.899, 5.828], [4.717, 10.113, 6.393], [10.487, 3.394, 6.335], [4.138, 6.165, 10.597], [2.74, 5.941, 11.395], [7.22, 2.169, 15.927], [4.126, 5.535, 25.176], [8.093, 1.932, 20.929], [6.189, 6.286, 14.704], [5.564, 9.038, 23.65], [10.045, 5.655, 14.963], [3.206, 5.405, 17.323], [1.425, 1.754, 16.676], [9.067, 6.834, 21.173], [4.317, 9.744, 17.712], [5.661, 2.161, 21.619], [5.726, 9.165, 21.56], [2.98, 5.804, 20.796], [1.684, 5.537, 25.125], [0.314, 2.037, 23.644], [9.376, 9.037, 25.176], [4.45, 0.288, 23.358], [5.68, 5.42, 21.501], [1.877, 4.032, 20.987], [9.0, 0.271, 14.534], [9.698, 7.287, 23.362], [6.972, 3.72, 20.975], [4.451, 7.286, 23.363], [0.479, 9.84, 16.909], [9.7, 3.788, 23.36], [1.615, 7.438, 20.882], [1.684, 2.037, 25.118], [5.845, 8.866, 18.85], [8.23, 3.785, 24.753], [5.567, 2.037, 23.655], [9.808, 2.265, 19.912], [9.376, 5.536, 25.176], [-0.235, 8.159, 17.871], [-0.032, 8.478, 21.414], [4.45, 3.786, 23.362], [1.725, 0.284, 23.163], [0.801, 3.891, 19.215], [0.315, 5.538, 23.65], [1.684, 9.04, 25.123], [2.978, 3.784, 24.75], [6.935, 2.039, 25.132], [6.978, 3.782, 23.169], [2.532, 0.067, 18.13], [2.497, 3.58, 16.594], [9.935, 4.877, 18.066], [6.977, 0.292, 23.169], [5.689, 8.301, 14.368], [6.977, 7.286, 23.168], [4.125, 9.036, 25.174], [2.978, 0.285, 24.748], [0.509, 2.466, 21.429], [5.564, 5.536, 23.652], [10.01, 6.638, 16.748], [2.979, 7.285, 24.752], [6.934, 9.04, 25.123], [7.81, -0.364, 19.754], [1.728, 3.788, 23.164], [8.336, 5.093, 21.349], [8.229, 7.286, 24.752], [9.378, 2.035, 25.173], [9.698, 0.286, 23.358], [6.364, 4.578, 15.951], [3.339, 3.642, 14.862], [4.125, 2.034, 25.177], [1.271, 7.854, 18.999], [7.624, 3.556, 14.011], [6.486, 0.464, 21.086], [6.935, 5.538, 25.125], [3.758, 9.528, 15.674], [0.762, 4.512, 16.38], [1.727, 7.286, 23.168], [0.315, 9.037, 23.648], [8.23, 0.286, 24.753], [10.034, 4.344, 13.415], [4.952, 0.929, 19.311], [4.485, 2.45, 19.193], [5.094, 6.731, 16.32], [5.978, 9.876, 16.393], [4.264, 6.474, 17.565], [4.886, 7.165, 20.714], [5.148, 6.111, 18.76], [0.471, 5.683, 21.491], [2.148, 7.327, 11.94], [5.183, 9.564, 15.089], [7.48, 1.006, 13.88], [8.677, 3.665, 19.014], [3.342, 8.437, 20.805], [7.446, 7.673, 20.18], [1.179, 0.539, 17.566], [5.725, 3.335, 19.342], [3.374, 2.847, 20.205], [-0.054, 3.444, 10.509], [8.141, 6.25, 14.541], [0.602, 7.021, 14.07], [7.487, 3.628, 15.658], [3.64, 7.856, 17.917], [5.414, 0.234, 14.104], [7.355, 8.813, 19.131], [8.239, 8.556, 17.937], [0.234, 0.939, 18.738], [8.808, 4.152, 16.224]]}, "run_times": ["melt and quench of 2 cells with the learned potential PET-MAD, 64 runs (172 atoms): 2,131 to 17,304 s each on 4 vCPUs (AMD EPYC, Intel Xeon).", "r²SCAN relaxation, 128 runs (172 atoms): 285 to 2,963 s each on 16 vCPUs (AMD EPYC, Intel Xeon).", "HSE06 single point, 4 runs (172 atoms): 396 to 627 s each on 16 vCPUs (AMD EPYC)."]}